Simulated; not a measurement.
{"material": "amorphous Ti₇₃Bi₂₇ oxide", "nominal_atomic_percent": {"Bi": 9.42, "O": 65.1, "Ti": 25.48}, "how_its_cells_were_made": "The learned potential PET-MAD-S 1.6 cooled 6 melts of about 102 atoms (starting temperature 3400 to 3800 K) at 75 to 83 K/ps, with its pressure corrected to DFT's, to 45% of their starting temperature, and then to 300 K in a few ps. VASP, in r²SCAN+rVV10 without spin, then relaxed each glass's atoms and volume at 0 K. Springs kept the hot anions from pairing. So fast a quench leaves more disorder than a real glass has, and the composition may really crystallise or unmix.", "cell": "Number 1 of 6. One cell's values scatter about the glass's.", "atoms_in_the_cell": {"Bi": 10, "O": 67, "Ti": 26}, "structure": {"method": "A learned potential's quench, last relaxed in r²SCAN+rVV10 by our DFT code.", "cubic_cell_side_angstrom": 11.061, "positions_angstrom": {"Bi": [[9.37, 2.85, 11.06], [9.72, 2.43, 3.86], [4.26, 8.77, 7.28], [1.31, 5.07, 1.74], [8.76, 0.61, 8.25], [10.3, 5.33, 5.92], [0.59, 2.34, 7.79], [6.48, 7.07, 0.19], [3.71, 4.08, 7.54], [6.95, 3.89, 5.86]], "O": [[3.15, 9.33, 0.94], [6.41, 5.18, 1.13], [6.64, 5.29, 4.26], [0.25, 9.31, 4.98], [5.2, 3.29, 2.15], [6.87, 9.16, 4.22], [4.79, 7.27, 3.87], [2.35, 1.89, 8.93], [4.37, 2.28, 6.22], [8.48, 9.49, 6.19], [0.33, 4.13, 3.92], [7.7, 2.78, 1.65], [2.41, 1.73, 3.56], [2.89, 4.59, 3.69], [7.88, 9.34, 0.48], [9.05, 3.45, 5.6], [6.03, 1.31, 8.35], [2.44, 5.6, 8.83], [10.25, 7.06, 9.47], [8.31, 5.39, 7.03], [7.76, 7.26, 9.05], [7.06, 2.8, 3.95], [10.2, 1.89, 9.27], [2.1, 7.14, 5.25], [2.08, 0.13, 5.66], [10.82, 7.16, 3.62], [4.66, 10.54, 5.49], [5.06, 5.48, 10.03], [10.1, 7.46, 6.69], [1.68, 7.18, 10.75], [4.4, 7.07, 0.89], [6.83, 0.88, 5.93], [8.55, 7.04, 4.54], [8.86, 5.1, 2.6], [4.31, 5.5, 6.07], [10.64, 9.37, 11.06], [2.9, 9.48, 3.61], [5.41, 9.39, 1.92], [4.08, 7.93, 9.24], [8.44, 4.46, 9.85], [4.62, 0.66, 2.93], [7.45, 0.22, 3.05], [3.74, 10.8, 7.9], [6.15, 9.54, 7.93], [6.51, 7.51, 6.34], [0.9, 2.98, 1.62], [0.34, 2.05, 5.25], [7.23, 7.48, 2.39], [10.85, 0.67, 0.97], [9.36, 0.48, 4.92], [2.49, 7.06, 2.75], [0.27, 4.75, 10.77], [10.72, 4.95, 8.11], [1.78, 10.03, 9.76], [3.09, 4.77, 0.55], [7.92, 1.4, 10.21], [2.03, 3.87, 6.28], [2.76, 0.81, 0.79], [0.34, 0.25, 3.27], [10.89, 0.31, 7.25], [8.79, 9.6, 8.87], [0.85, 9.01, 2.02], [6.07, 0.77, 0.97], [9.19, 9.22, 2.86], [4.65, 11.04, 10.32], [9.23, 7.13, 0.78], [5.09, 2.85, 10.43]], "Ti": [[5.11, 0.81, 6.81], [1.5, 8.94, 0.15], [0.64, 5.87, 9.5], [3.45, 6.09, 4.58], [7.56, 8.52, 7.63], [1.35, 1.33, 1.9], [3.95, 8.14, 2.29], [4.81, 4.19, 0.54], [3.54, 6.48, 10.13], [9.25, 8.5, 10.4], [7.68, 10.79, 4.89], [4.37, 10.9, 1.17], [1.8, 3.24, 4.53], [7.19, 4.32, 2.59], [3.35, 0.02, 4.34], [0.28, 0.13, 5.46], [9.12, 6.95, 2.55], [9.7, 8.35, 5.27], [6.06, 1.36, 10.17], [2.97, 0.29, 9.51], [7.3, 9.51, 2.23], [1.33, 8.12, 3.86], [8.92, 5.72, 8.73], [6.64, 7.3, 4.54], [10.55, 10.22, 2.0], [6.18, 1.73, 2.57]]}}, "density": {"method": "The volume that VASP's r²SCAN+rVV10 gave after the learned potential's quench.", "known_error": "It was 4% from the measured density (root mean square) in 45 oxide glasses and dense films.", "g_per_cm3": 5.41}, "thermal_conductivity": {"method": "Calculated by the harmonic theory of Allen and Feldman, in r²SCAN+rVV10 without spin, by our plane-wave PAW DFT code. That relaxed the cell's atoms again at its volume, to 0.003 eV/Å, and found its force constants by perturbation theory, at 500 eV and Γ. They were interpolated to 4×4×4 wavevectors, with the long-ranged forces of the Born charges. A mode's diffusivity sums its couplings to the others by the heat flux, and we gave that sum's delta function a Gaussian's standard deviation of 1.1 meV, which is four spacings of the lower half of the modes. The modes have Bose–Einstein statistics, and the structure is frozen at every temperature. Anharmonicity, the long free paths of sound waves, any electrons' heat and a film's interfaces are left out.", "known_error": "It usually reads low, and it failed its check on films. For about 55 bulk oxide glasses at room temperature, it gave a median 0.8 of the measured value, and 0.65 to 1.1 for eight in ten. About a quarter of those were measured as diffusivities, which we multiplied by our own heat capacities. For 19 oxide and nitride films the median was 0.8 too, but that range was 0.5 to 1.6, and it predicted the changes between one laboratory's films no better than assuming none. In–Zn and In–Ga–Zn oxides read 0.45 to 0.75, and no oxide of Hf or Zr could be checked. Other temperatures are nearly unchecked, and the cold values can be much lower still, as Si₃N₄'s was at 100 K.", "cautions": ["Some of these results are doubtful; see the notes after them."], "at_300_k_w_per_m_k": 0.824, "along_x_y_and_z_at_300_k_w_per_m_k": [0.879, 0.856, 0.737], "by_temperature_w_per_m_k": {"100 K": 0.373, "150 K": 0.542, "200 K": 0.667, "250 K": 0.758, "300 K": 0.824, "400 K": 0.907, "500 K": 0.954, "600 K": 0.983}, "notes_on_the_results": {"cautions": ["In this cell, some interpolated modes away from Γ are imaginary, and are left out."]}}, "dielectric_response": {"method": "Perturbation theory in r²SCAN+rVV10 by our DFT code, on a shifted 2×2×2 mesh, with the ions' part from the harmonic modes at Γ. One soft mode can dominate that part in a cell.", "known_error": "These weren't themselves checked against measurements. In 356 oxide cells both constants were a median 2% above those of a method in VASP, whose static constant erred by about 25% against measured oxides. That one was 1.6 to 1.8 times too high for five of nine films with much La or Zr, and only 0.4 to 0.6 of the four highest measured constants, those of Nb₂O₅, SrTa₂O₆, LaLuO₃ and a bismuth borate.", "electronic_dielectric_constant": 5.3, "static_dielectric_constant": 37.9, "mean_born_charges_e": {"Bi": 4.47, "O": -2.65, "Ti": 5.11}}, "run_times": ["r²SCAN+rVV10 relaxation, perturbation theory with a field and Allen–Feldman sums in our DFT code (103 atoms): 652 s on 16 vCPUs (AMD EPYC)."]}